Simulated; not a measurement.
{"material": "Pt on GaAs(001)", "family": "semiconductors under one contact", "design": {"semiconductor": "GaAs", "face": "(001)", "contact": "Pt"}, "name": "Pt on GaAs(001)", "semiconductor": "GaAs", "semiconductor_face": "(001)", "contact": "Pt", "contact_structure": "fcc", "contact_space_group": "Fm-3m", "spin": "none, so any magnetic order is left out", "terminating_element": null, "segregated_element": null, "method": "Periodic cells of alternating semiconductor and contact, each with two interfaces and its own orientation of the contact, which takes the strain. The learned potential PET-MAD chose each cell's endings and arrangement. Our DFT code then relaxed all but the semiconductor's middle in r²SCAN (PAW, 480 eV). A barrier joins r²SCAN's Fermi level to the bulk's HSE06 band edges through the electrostatic potential in that middle, with spin–orbit coupling in the valence edge. It and the interface energy are means of the cell's two interfaces. The interface energy is against the bulk semiconductor and the strained contact, whose strain energy is the learned potential's, at the chemical potentials given, and against the pure element for any added atoms. A relaxation has settled once its forces are under 0.12 eV/Å and the next step promises under 0.03 eV, or once they are under 0.35 eV/Å and two steps have gained under 0.03 eV.", "check_against_measurements": {"summary": "The calculated electron barriers were compared with 84 published values, for cleanly laid metals and a few silicides on 16 semiconductors, and their difference between two semiconductors under one contact was 0.42 eV off (root mean square), or 0.38 eV without two partly finished cases. Diamond, SiC, GaN and ZnO were then set aside, as their barriers had been 0.6 to 1.2 eV off in separate checks of changing the contact, and on the other eleven it was 0.30 eV off, against 0.58 eV for predicting none, with barriers that were 0.16 eV too low on average, and nearly 0.4 eV on ZnS, ZnTe and CdTe. The difference between two contacts on one III–V crystal was worse than predicting none, and so was that between two nitrides or other such compounds on Si or Ge. On Ge, counting a later comparison, six of the seven contacts that were calculated under 0.35 eV measure 0.49 to 0.60. The ordered alloys, InAs, GaSb, AlSb, AlP, BP, BAs, BeTe, CdSe, the polar faces of CdS, compound contacts on any of these but Si and Ge, hole barriers, interface energies and the effect of changing the face are unchecked.", "properties": {"electron barrier": {"bar": "missed, with an error in a change of 0.42 eV, against a bar of 0.40 and 1.50 for predicting no change, once two partly finished cases are counted", "least_change_taken_as_resolved": "0.45 eV"}}, "failed": {"a barrier's change between two contacts on one III–V crystal": "an error in a change of 0.22 eV, against a bar of 0.40 and 0.17 for predicting no change", "a barrier's change between two nitrides or other such compounds on Si or Ge": "an error in a change of 0.36 eV, against a bar of 0.40 and 0.26 for predicting no change"}}, "notes": ["arsenic's chemical potential is against its layers as r²SCAN relaxed them, which lie much further apart than in grey arsenic", "every interface is clean and at 0 K; the search lets the outer 3 to 4 Å of each crystal mix, which for a reactive metal can take up most or all of the contact, as that may be only 11 Å thick", "the search is short and can miss the lowest arrangement, and the barriers have no image lowering or band bending", "the k-mesh is shifted to leave out the zone's centre, so states at a band's very edge aren't sampled; a negative barrier means that the Fermi level lies in the band, and its size is rough", "VASP supplied the band edges' small steps from the k-mesh to the true extrema, and the spin–orbit shift"], "caution": "Some of these results are doubtful; see the notes after them.", "electron_barrier_eV": 0.86, "hole_barrier_eV": 0.37, "hse06_band_gap_eV": 1.23, "interface_energy_J_per_m2": -0.88, "values_are": "means over the cells", "cells_without_a_result": 0, "barrier_standard_error_eV": 0.08, "barrier_standard_error_is": "from the 0.14 eV by which such a contact's cells usually scatter", "chemical_potentials_against_the_elements_eV": {"Ga": -0.45, "As": -0.45, "Pt": 0.0}, "cells": [{"contact_face": "(111)", "contact_strains_percent": [-0.3, -4.0], "area_angstrom2": 96.5, "formula": "As54Ga63Pt88", "electron_barrier_eV": 0.93, "hole_barrier_eV": 0.29, "interface_energy_J_per_m2": -1.18, "rough_electron_barriers_at_the_semiconductors_upper_and_lower_faces_from_the_field_in_its_middle_eV": [0.85, 1.01], "k_mesh": [4, 2, 1], "largest_force_eV_per_angstrom": 0.073, "relaxation_settled": true, "thickest_mixed_layer_angstrom": 6.8, "contact_atoms": 88, "contact_atoms_over_3.6_angstrom_from_the_semiconductors": 17, "structure_from_the_learned_potential": {"lattice_angstrom": [[-8.019, 0.0, 0.0], [-4.01, -12.029, 0.0], [-2.453, 0.022, 40.414]], "species": ["Pt", "Pt", "Ga", "Pt", "Pt", "Pt", "Pt", "Pt", "Pt", "Pt", "Pt", "Pt", "Pt", "Pt", "Pt", "Ga", "Ga", "Ga", "As", "Ga", "Ga", "Pt", "Pt", "Pt", "Pt", "Pt", "Pt", "Pt", "Pt", "Pt", "Pt", "Ga", "As", "As", "As", "As", "As", "Pt", "Pt", "Pt", "Pt", "Pt", "Pt", "Ga", "Ga", "Ga", "Ga", "Ga", "Ga", "As", "As", "As", "As", "As", "As", "Ga", "Ga", "Ga", "Ga", "Ga", "Ga", "As", "As", "As", "As", "As", "As", "Ga", "Ga", "Ga", "Ga", "Ga", "Ga", "As", "As", "As", "As", "As", "As", "Ga", "Ga", "Ga", "Ga", "Ga", "Ga", "As", "As", "As", "As", "As", "As", "Ga", "Ga", "Ga", "Ga", "Ga", "Ga", "As", "As", "As", "As", "As", "As", "Ga", "Ga", "Ga", "Ga", "Ga", "Ga", "As", "As", "As", "As", "As", "As", "Ga", "Ga", "Ga", "Ga", "Ga", "Ga", "As", "As", "As", "As", "As", "As", "Ga", "Ga", "Pt", "Ga", "Pt", "Ga", "Pt", "Pt", "As", "As", "As", "As", "Ga", "Pt", "Pt", "Pt", "Pt", "Pt", "Pt", "As", "Pt", "Pt", "Ga", "Pt", "Pt", "Ga", "Pt", "Ga", "Ga", "Ga", "As", "Pt", "Pt", "Pt", "Pt", "Pt", "Pt", "Pt", "Pt", "Pt", "Pt", "Pt", "Pt", "Pt", "Ga", "Ga", "Ga", "Ga", "Pt", "Pt", "Pt", "Pt", "Pt", "Pt", "Pt", "Pt", "Pt", "Pt", "Pt", "Pt", "Pt", "Pt", "Pt", "Pt", "Pt", "Pt", "Pt", "Pt", "Pt", "Pt", "Pt", "Pt", "Pt", "Pt", "Pt", "Pt", "Pt", "Pt"], "cartesian_positions_angstrom": [[-7.135, -6.826, -16.889], [-3.125, -4.292, -17.001], [-7.096, -11.581, -16.594], [-8.43, -4.334, -16.997], [-4.425, -1.949, -16.882], [-9.788, -6.696, -17.022], [-3.02, -9.151, -16.816], [-7.143, -1.943, -16.88], [-4.52, -11.593, -16.743], [-9.718, -11.598, -16.828], [-4.422, -6.75, -16.889], [-5.798, -4.37, -16.832], [-5.697, -9.186, -16.701], [-1.787, -1.908, -16.772], [-8.35, -9.301, -16.45], [-1.775, -4.654, -14.984], [-5.81, -1.38, -14.769], [-3.544, -10.587, -14.662], [-5.295, -5.825, -14.804], [-9.671, -7.874, -14.872], [-6.792, -8.617, -14.56], [-3.196, -1.034, -14.438], [-7.339, -3.425, -14.47], [-4.391, -3.596, -14.443], [-4.247, -8.208, -14.368], [-0.437, -0.862, -14.311], [-7.642, -6.184, -14.306], [-9.107, -11.007, -14.22], [-1.902, -3.182, -13.011], [-2.108, -6.153, -13.06], [-10.048, -8.891, -12.608], [-6.006, -12.008, -12.443], [-7.636, -8.363, -12.205], [-5.972, -0.097, -12.21], [-7.717, -3.713, -12.116], [-4.075, -3.76, -12.05], [-4.394, -8.319, -11.955], [-7.858, -6.033, -11.552], [-8.048, -10.644, -11.537], [-4.164, -6.029, -11.304], [-8.006, -1.429, -11.459], [-3.943, -10.653, -11.472], [-3.999, -1.456, -11.436], [-9.915, -6.022, -10.12], [-6.062, -10.212, -10.035], [-1.957, -1.938, -9.971], [-9.966, -10.046, -9.924], [-6.011, -1.934, -9.878], [-6.15, -6.036, -9.83], [-1.995, -4.017, -8.624], [-10.016, -7.994, -8.582], [-6.029, -8.133, -8.562], [-1.991, -0.028, -8.413], [-6.016, -3.986, -8.495], [-10.017, -12.001, -8.408], [-4.02, -8.033, -7.152], [-3.974, -4.01, -7.14], [-8.048, -3.995, -7.123], [-8.016, -8.046, -7.126], [-8.002, -12.029, -7.029], [-4.008, -12.018, -7.025], [-8.022, -6.019, -5.696], [-8.024, -2.018, -5.652], [-4.006, -6.022, -5.703], [-4.004, -2.03, -5.66], [-8.023, -10.013, -5.647], [-4.005, -9.998, -5.654], [-6.015, -10.024, -4.253], [-6.015, -6.015, -4.253], [-10.024, -10.024, -4.253], [-10.024, -6.015, -4.253], [-2.005, -2.005, -4.253], [-6.015, -2.005, -4.253], [-6.015, -8.019, -2.835], [-6.015, -4.01, -2.835], [-10.024, -8.019, -2.835], [-2.005, -4.01, -2.835], [-2.005, 0.0, -2.835], [-6.015, 0.0, -2.835], [-4.01, -12.029, -1.418], [-4.01, -8.019, -1.418], [-8.019, -12.029, -1.418], [-8.019, -8.019, -1.418], [-8.019, -4.01, -1.418], [-4.01, -4.01, -1.418], [-4.01, -10.024, 0.0], [-4.01, -6.015, 0.0], [-8.019, -10.024, 0.0], [-8.019, -6.015, 0.0], [-8.019, -2.005, 0.0], [-4.01, -2.005, 0.0], [-6.015, -2.005, 1.418], [-10.024, -10.024, 1.418], [-2.005, -2.005, 1.418], [-6.015, -10.024, 1.418], [-6.015, -6.015, 1.418], [-2.005, -6.015, 1.418], [-10.024, -12.029, 2.835], [-10.024, -8.019, 2.835], [-6.015, -12.029, 2.835], [-6.015, -8.019, 2.835], [-6.015, -4.01, 2.835], [-2.005, -4.01, 2.835], [-4.01, -4.01, 4.253], [-8.019, -12.029, 4.253], [-8.019, -4.01, 4.253], [-4.01, -12.029, 4.253], [-4.01, -8.019, 4.253], [-8.019, -8.019, 4.253], [-3.992, -2.005, 5.727], [-8.002, -10.03, 5.656], [-7.993, -1.975, 5.684], [-4.024, -10.035, 5.664], [-4.056, -6.022, 5.673], [-8.041, -6.017, 5.632], [-10.018, -10.112, 7.026], [-2.027, -5.943, 7.042], [-6.08, -5.97, 7.091], [-6.018, -10.082, 7.105], [-1.944, -2.043, 7.156], [-6.018, -1.924, 7.168], [-9.963, -8.072, 8.342], [-6.178, -7.999, 8.501], [-6.148, -3.976, 8.536], [-1.698, -4.081, 8.564], [-6.035, -12.016, 8.603], [-9.901, -11.956, 8.656], [-3.899, -3.801, 9.4], [-3.98, -11.67, 9.968], [-8.143, -8.58, 10.001], [-3.935, -8.174, 9.697], [-7.92, -11.602, 10.201], [-8.451, -6.166, 10.454], [-5.938, -7.259, 11.109], [-6.901, -4.362, 10.845], [-3.978, -1.907, 11.013], [-7.95, -1.994, 11.26], [-4.251, -5.512, 11.206], [-9.407, -10.088, 11.522], [-6.529, -9.677, 11.628], [-3.786, -9.677, 11.593], [-10.446, -7.059, 11.67], [-5.49, -11.86, 12.106], [-2.054, -2.497, 12.382], [-5.876, -2.258, 12.462], [-7.735, -6.015, 12.954], [-9.894, -4.921, 12.866], [-5.322, -4.875, 13.268], [-9.288, -10.228, 13.924], [-5.645, -7.521, 13.78], [-6.568, -10.086, 14.106], [-8.064, -1.376, 14.046], [-3.984, -10.72, 14.008], [-3.288, -8.251, 14.231], [-2.573, -0.63, 14.244], [-5.586, -0.653, 14.278], [-7.301, -3.746, 14.311], [-8.796, -7.742, 14.386], [-3.92, -2.715, 14.425], [-3.284, -5.474, 14.7], [-6.832, -6.76, 15.95], [-5.222, -9.051, 16.218], [-5.399, -4.414, 16.123], [-1.66, -2.025, 16.257], [-8.091, -9.159, 16.349], [-6.743, -1.962, 16.361], [-4.139, -11.593, 16.344], [-9.506, -11.488, 16.476], [-9.702, -6.838, 16.448], [-6.804, -11.558, 16.51], [-8.193, -4.382, 16.477], [-10.741, -9.261, 16.711], [-4.215, -1.739, 16.746], [-2.694, -4.244, 16.712], [-4.329, -6.75, 16.658], [-4.181, -0.289, 18.904], [-6.853, -0.34, 18.832], [-5.541, -2.768, 18.704], [-1.498, -0.313, 18.82], [-8.197, -2.729, 18.751], [-6.853, -5.186, 18.703], [-2.85, -2.712, 18.757], [-9.522, -5.19, 18.803], [-8.189, -7.572, 18.732], [-4.196, -5.142, 18.66], [-2.859, -7.584, 18.843], [-9.516, -9.955, 18.949], [-5.548, -7.571, 18.705], [-4.192, -9.968, 18.761], [-6.844, -9.926, 18.789], [-5.54, -1.089, 21.23], [-8.218, -1.103, 21.164], [-6.889, -3.514, 21.102], [-2.875, -1.098, 21.209], [-1.515, -3.524, 21.126], [-8.214, -5.969, 21.148], [-4.212, -3.491, 21.073], [-2.878, -5.928, 21.093], [-9.564, -8.371, 21.3], [-5.563, -5.943, 21.054], [-4.204, -8.373, 21.17], [-10.883, -10.731, 21.292], [-6.889, -8.36, 21.178], [-5.548, -10.733, 21.232], [-8.224, -10.736, 21.365]]}, "structure_relaxed_in_r2scan": {"lattice_angstrom": [[-8.019, 0.0, 0.0], [-4.01, -12.029, 0.0], [-2.462, -0.063, 40.414]], "species": ["Pt", "Pt", "Ga", "Pt", "Pt", "Pt", "Pt", "Pt", "Pt", "Pt", "Pt", "Pt", "Pt", "Pt", "Pt", "Ga", "Ga", "Ga", "As", "Ga", "Ga", "Pt", "Pt", "Pt", "Pt", "Pt", "Pt", "Pt", "Pt", "Pt", "Pt", "Ga", "As", "As", "As", "As", "As", "Pt", "Pt", "Pt", "Pt", "Pt", "Pt", "Ga", "Ga", "Ga", "Ga", "Ga", "Ga", "As", "As", "As", "As", "As", "As", "Ga", "Ga", "Ga", "Ga", "Ga", "Ga", "As", "As", "As", "As", "As", "As", "Ga", "Ga", "Ga", "Ga", "Ga", "Ga", "As", "As", "As", "As", "As", "As", "Ga", "Ga", "Ga", "Ga", "Ga", "Ga", "As", "As", "As", "As", "As", "As", "Ga", "Ga", "Ga", "Ga", "Ga", "Ga", "As", "As", "As", "As", "As", "As", "Ga", "Ga", "Ga", "Ga", "Ga", "Ga", "As", "As", "As", "As", "As", "As", "Ga", "Ga", "Ga", "Ga", "Ga", "Ga", "As", "As", "As", "As", "As", "As", "Ga", "Ga", "Pt", "Ga", "Pt", "Ga", "Pt", "Pt", "As", "As", "As", "As", "Ga", "Pt", "Pt", "Pt", "Pt", "Pt", "Pt", "As", "Pt", "Pt", "Ga", "Pt", "Pt", "Ga", "Pt", "Ga", "Ga", "Ga", "As", "Pt", "Pt", "Pt", "Pt", "Pt", "Pt", "Pt", "Pt", "Pt", "Pt", "Pt", "Pt", "Pt", "Ga", "Ga", "Ga", "Ga", "Pt", "Pt", "Pt", "Pt", "Pt", "Pt", "Pt", "Pt", "Pt", "Pt", "Pt", "Pt", "Pt", "Pt", "Pt", "Pt", "Pt", "Pt", "Pt", "Pt", "Pt", "Pt", "Pt", "Pt", "Pt", "Pt", "Pt", "Pt", "Pt", "Pt"], "cartesian_positions_angstrom": [[-7.148, -6.873, -16.907], [-3.128, -4.37, -17.016], [-7.112, -11.595, -16.792], [-8.416, -4.4, -16.978], [-4.428, -1.994, -16.899], [-9.791, -6.787, -17.102], [-3.059, -9.197, -16.84], [-7.15, -1.966, -16.856], [-4.53, -11.625, -16.763], [-9.722, -11.619, -16.808], [-4.449, -6.798, -16.872], [-5.791, -4.392, -16.83], [-5.761, -9.23, -16.688], [-1.794, -1.977, -16.745], [-8.418, -9.306, -16.374], [-1.795, -4.59, -14.984], [-5.815, -1.36, -14.762], [-3.593, -10.641, -14.684], [-5.283, -5.837, -14.772], [-9.754, -7.799, -14.852], [-6.823, -8.538, -14.562], [-3.241, -0.986, -14.524], [-7.321, -3.376, -14.414], [-4.421, -3.585, -14.426], [-4.271, -8.289, -14.376], [-0.518, -0.894, -14.352], [-7.643, -6.106, -14.352], [-9.199, -11.028, -14.158], [-1.908, -3.143, -13.02], [-2.083, -6.076, -13.046], [-10.073, -8.822, -12.598], [-6.016, -12.097, -12.449], [-7.664, -8.366, -12.217], [-5.964, -0.034, -12.098], [-7.75, -3.716, -12.074], [-4.05, -3.763, -12.037], [-4.419, -8.307, -11.938], [-7.814, -6.036, -11.563], [-8.014, -10.639, -11.537], [-4.124, -6.027, -11.28], [-8.006, -1.43, -11.454], [-3.932, -10.633, -11.456], [-4.017, -1.471, -11.396], [-9.881, -6.022, -10.12], [-6.047, -10.194, -10.036], [-1.951, -1.92, -9.932], [-9.954, -10.034, -9.935], [-6.036, -1.937, -9.857], [-6.126, -6.037, -9.821], [-1.987, -4.013, -8.614], [-9.989, -7.992, -8.58], [-6.021, -8.133, -8.55], [-1.987, -0.001, -8.404], [-6.012, -3.98, -8.482], [-10.021, -11.987, -8.402], [-4.003, -8.03, -7.155], [-3.968, -4.01, -7.134], [-8.043, -3.996, -7.113], [-8.006, -8.043, -7.114], [-8.007, -12.026, -7.026], [-4.004, -12.013, -7.013], [-8.02, -6.018, -5.694], [-8.024, -2.017, -5.653], [-4.004, -6.022, -5.704], [-4.002, -2.029, -5.664], [-8.023, -10.011, -5.645], [-4.003, -9.989, -5.655], [-6.015, -10.024, -4.253], [-6.015, -6.015, -4.253], [-10.024, -10.024, -4.253], [-10.024, -6.015, -4.253], [-2.005, -2.005, -4.253], [-6.015, -2.005, -4.253], [-6.015, -8.019, -2.835], [-6.015, -4.01, -2.835], [-10.024, -8.019, -2.835], [-2.005, -4.01, -2.835], [-2.005, 0.0, -2.835], [-6.015, 0.0, -2.835], [-4.01, -12.029, -1.418], [-4.01, -8.019, -1.418], [-8.019, -12.029, -1.418], [-8.019, -8.019, -1.418], [-8.019, -4.01, -1.418], [-4.01, -4.01, -1.418], [-4.01, -10.024, 0.0], [-4.01, -6.015, 0.0], [-8.019, -10.024, 0.0], [-8.019, -6.015, 0.0], [-8.019, -2.005, 0.0], [-4.01, -2.005, 0.0], [-6.015, -2.005, 1.418], [-10.024, -10.024, 1.418], [-2.005, -2.005, 1.418], [-6.015, -10.024, 1.418], [-6.015, -6.015, 1.418], [-2.005, -6.015, 1.418], [-10.024, -12.029, 2.835], [-10.024, -8.019, 2.835], [-6.015, -12.029, 2.835], [-6.015, -8.019, 2.835], [-6.015, -4.01, 2.835], [-2.005, -4.01, 2.835], [-4.01, -4.01, 4.253], [-8.019, -12.029, 4.253], [-8.019, -4.01, 4.253], [-4.01, -12.029, 4.253], [-4.01, -8.019, 4.253], [-8.019, -8.019, 4.253], [-3.973, -2.012, 5.739], [-8.005, -10.031, 5.66], [-7.988, -1.978, 5.69], [-4.027, -10.035, 5.68], [-4.075, -6.024, 5.65], [-8.043, -6.021, 5.627], [-10.009, -10.137, 7.049], [-2.052, -5.984, 6.99], [-6.074, -5.985, 7.08], [-6.031, -10.086, 7.125], [-1.921, -2.003, 7.182], [-6.006, -1.919, 7.161], [-10.013, -8.062, 8.314], [-6.236, -7.988, 8.504], [-6.122, -3.99, 8.48], [-1.763, -4.149, 8.54], [-6.022, -12.002, 8.63], [-9.902, -11.984, 8.665], [-3.937, -3.823, 9.482], [-3.974, -11.641, 9.983], [-8.222, -8.349, 10.004], [-3.961, -8.153, 9.688], [-7.932, -11.57, 10.21], [-8.52, -5.827, 10.194], [-5.931, -7.391, 11.16], [-6.686, -4.384, 10.842], [-3.947, -1.885, 11.05], [-7.923, -1.944, 11.277], [-4.253, -5.612, 11.246], [-9.419, -10.005, 11.448], [-6.613, -9.732, 11.607], [-3.76, -9.643, 11.574], [-10.258, -6.996, 11.615], [-5.412, -11.805, 12.215], [-2.004, -2.431, 12.428], [-5.865, -2.234, 12.491], [-7.752, -6.018, 12.804], [-9.867, -4.845, 12.85], [-5.318, -4.915, 13.305], [-9.394, -10.238, 13.847], [-5.662, -7.523, 13.756], [-6.721, -10.105, 14.103], [-8.03, -1.394, 14.137], [-4.021, -10.618, 14.029], [-3.257, -8.154, 14.134], [-2.528, -0.616, 14.322], [-5.563, -0.646, 14.331], [-7.329, -3.792, 14.265], [-8.756, -7.704, 14.347], [-3.907, -2.666, 14.424], [-3.227, -5.411, 14.688], [-6.802, -6.735, 15.978], [-5.187, -8.995, 16.055], [-5.402, -4.38, 16.07], [-1.612, -1.963, 16.357], [-8.066, -9.113, 16.34], [-6.722, -1.939, 16.423], [-4.116, -11.551, 16.325], [-9.485, -11.446, 16.505], [-9.621, -6.773, 16.428], [-6.771, -11.504, 16.585], [-8.162, -4.352, 16.476], [-10.722, -9.207, 16.68], [-4.193, -1.719, 16.774], [-2.686, -4.184, 16.705], [-4.29, -6.7, 16.617], [-4.204, -0.291, 18.938], [-6.879, -0.341, 18.85], [-5.544, -2.762, 18.748], [-1.51, -0.318, 18.866], [-8.207, -2.728, 18.763], [-6.855, -5.191, 18.698], [-2.867, -2.708, 18.798], [-9.528, -5.168, 18.788], [-8.207, -7.553, 18.761], [-4.205, -5.129, 18.643], [-2.886, -7.57, 18.758], [-9.555, -9.946, 18.929], [-5.573, -7.583, 18.628], [-4.227, -9.973, 18.702], [-6.885, -9.921, 18.833], [-5.557, -1.132, 21.253], [-8.234, -1.161, 21.188], [-6.901, -3.571, 21.091], [-2.891, -1.158, 21.235], [-1.53, -3.572, 21.144], [-8.226, -5.999, 21.157], [-4.22, -3.541, 21.096], [-2.889, -5.972, 21.061], [-9.59, -8.396, 21.246], [-5.571, -5.993, 21.016], [-4.231, -8.43, 21.062], [-10.905, -10.77, 21.284], [-6.907, -8.4, 21.187], [-5.564, -10.792, 21.23], [-8.248, -10.763, 21.345]]}}, {"contact_face": "(110)", "contact_strains_percent": [1.8, -4.0], "area_angstrom2": 64.3, "formula": "As35Ga42Pt55", "electron_barrier_eV": 0.82, "hole_barrier_eV": 0.41, "interface_energy_J_per_m2": -0.86, "k_mesh": [4, 4, 1], "largest_force_eV_per_angstrom": 0.078, "relaxation_settled": true, "thickest_mixed_layer_angstrom": 5.5, "contact_atoms": 55, "contact_atoms_over_3.6_angstrom_from_the_semiconductors": 15, "structure_from_the_learned_potential": {"lattice_angstrom": [[8.019, 0.0, 0.0], [0.0, 8.019, 0.0], [-4.27, 1.232, 39.463]], "species": ["Pt", "Pt", "Pt", "Pt", "Pt", "Pt", "Ga", "Pt", "Pt", "Pt", "Ga", "Ga", "Ga", "Pt", "Pt", "Pt", "Pt", "As", "As", "Pt", "Pt", "Pt", "Ga", "Ga", "Pt", "As", "Pt", "Ga", "Ga", "Ga", "As", "As", "As", "As", "Ga", "Ga", "Ga", "Ga", "As", "As", "As", "As", "Ga", "Ga", "Ga", "Ga", "As", "As", "As", "As", "Ga", "Ga", "Ga", "Ga", "As", "As", "As", "As", "Ga", "Ga", "Ga", "Ga", "As", "As", "As", "As", "Ga", "Ga", "Ga", "Ga", "As", "As", "As", "As", "Ga", "Ga", "Ga", "Ga", "As", "As", "As", "As", "Ga", "Ga", "Ga", "Ga", "As", "Pt", "As", "As", "Pt", "Pt", "Pt", "As", "Ga", "Pt", "Pt", "Pt", "Ga", "Ga", "Pt", "Ga", "Pt", "Pt", "Pt", "Pt", "Pt", "Ga", "Pt", "Pt", "Pt", "Pt", "Pt", "Pt", "Pt", "Pt", "Pt", "Pt", "Pt", "Pt", "Pt", "Pt", "Pt", "Pt", "Pt", "Pt", "Pt", "Pt", "Pt", "Pt", "Pt", "Pt"], "cartesian_positions_angstrom": [[7.792, 6.387, -16.752], [7.828, 3.746, -16.767], [3.76, 1.032, -16.778], [3.626, 3.708, -16.721], [7.752, 1.05, -16.709], [3.64, 6.365, -16.594], [1.613, 2.534, -15.462], [5.748, 2.5, -15.417], [5.724, 7.562, -15.277], [1.782, 7.895, -15.176], [5.401, 5.011, -15.212], [7.74, 6.562, -14.283], [3.958, 0.927, -14.164], [7.638, 4.061, -14.1], [3.569, 3.394, -13.98], [7.578, 1.156, -13.868], [3.566, 6.296, -13.769], [1.709, 4.783, -12.973], [1.368, 0.057, -12.633], [5.623, 4.792, -12.291], [5.518, 0.27, -12.248], [1.683, 2.447, -12.103], [7.147, 2.718, -11.923], [4.231, 2.558, -11.729], [8.008, 6.188, -11.733], [4.086, 6.522, -11.388], [5.839, 1.863, -10.058], [1.8, 6.201, -10.03], [6.34, 5.811, -9.929], [1.838, 2.148, -9.756], [6.044, 7.932, -8.595], [6.032, 3.794, -8.558], [2.005, 4.194, -8.489], [1.988, 0.087, -8.476], [4.063, -0.003, -7.12], [4.049, 4.024, -7.102], [7.995, 3.996, -7.077], [7.979, 0.007, -7.075], [4.016, 6.022, -5.677], [4.013, 2.003, -5.692], [8.009, 6.01, -5.669], [8.022, 1.999, -5.655], [6.015, 2.005, -4.253], [6.015, 6.015, -4.253], [2.005, 2.005, -4.253], [2.005, 6.015, -4.253], [6.015, 4.01, -2.835], [6.015, 0.0, -2.835], [2.005, 4.01, -2.835], [2.005, 0.0, -2.835], [0.0, 0.0, -1.418], [0.0, 4.01, -1.418], [4.01, 0.0, -1.418], [4.01, 4.01, -1.418], [0.0, 2.005, 0.0], [0.0, 6.015, 0.0], [4.01, 2.005, 0.0], [4.01, 6.015, 0.0], [2.005, 6.015, 1.418], [2.005, 2.005, 1.418], [6.015, 6.015, 1.418], [6.015, 2.005, 1.418], [2.005, 0.0, 2.835], [2.005, 4.01, 2.835], [6.015, 0.0, 2.835], [6.015, 4.01, 2.835], [4.01, 4.01, 4.253], [4.01, 0.0, 4.253], [8.019, 4.01, 4.253], [8.019, 0.0, 4.253], [4.031, 6.013, 5.675], [4.018, 2.006, 5.642], [8.012, 6.013, 5.675], [7.995, 2.007, 5.711], [2.009, 6.037, 7.062], [2.042, 1.97, 7.057], [6.026, 5.974, 7.128], [5.951, 2.057, 7.14], [2.046, 4.002, 8.397], [5.963, 8.013, 8.501], [2.064, 8.014, 8.526], [5.939, 4.028, 8.672], [8.01, 0.349, 9.773], [0.103, 3.754, 9.842], [4.04, 7.778, 10.067], [3.811, 4.248, 10.129], [2.916, 2.418, 11.751], [0.452, 1.974, 11.544], [0.929, 5.649, 11.372], [5.755, 5.358, 12.098], [3.34, 6.127, 11.872], [7.258, 7.335, 11.949], [4.732, 0.626, 12.275], [6.204, 2.553, 12.144], [1.639, 0.044, 12.726], [1.516, 4.102, 13.146], [7.171, 5.258, 14.058], [-0.556, 2.397, 14.196], [3.634, 7.649, 14.402], [3.723, 4.939, 14.24], [3.431, 2.399, 14.207], [7.272, 7.744, 14.45], [5.462, 3.676, 15.589], [1.448, 8.715, 15.211], [1.559, 5.904, 15.357], [5.366, 6.336, 15.681], [5.444, 1.02, 15.53], [1.428, 3.403, 15.721], [3.456, 4.955, 17.086], [7.493, 4.96, 16.967], [7.537, 2.282, 16.964], [3.394, 7.644, 17.003], [7.508, 7.633, 16.999], [3.406, 2.301, 16.966], [5.491, 3.643, 18.428], [1.457, 3.623, 18.433], [5.489, 6.328, 18.511], [1.439, 6.297, 18.417], [5.467, 0.957, 18.441], [1.462, 0.937, 18.402], [3.448, 4.973, 19.917], [7.503, 4.964, 19.898], [3.451, 7.63, 19.882], [7.487, 7.624, 19.931], [3.484, 2.287, 19.832], [7.475, 2.278, 19.822], [1.439, 6.296, 21.423], [5.495, 6.313, 21.386], [1.478, 0.928, 21.277], [5.487, 0.95, 21.322], [1.479, 3.596, 21.268], [5.48, 3.608, 21.263]]}, "structure_relaxed_in_r2scan": {"lattice_angstrom": [[8.019, 0.0, 0.0], [0.0, 8.019, 0.0], [-4.294, 1.197, 39.444]], "species": ["Pt", "Pt", "Pt", "Pt", "Pt", "Pt", "Ga", "Pt", "Pt", "Pt", "Ga", "Ga", "Ga", "Pt", "Pt", "Pt", "Pt", "As", "As", "Pt", "Pt", "Pt", "Ga", "Ga", "Pt", "As", "Pt", "Ga", "Ga", "Ga", "As", "As", "As", "As", "Ga", "Ga", "Ga", "Ga", "As", "As", "As", "As", "Ga", "Ga", "Ga", "Ga", "As", "As", "As", "As", "Ga", "Ga", "Ga", "Ga", "As", "As", "As", "As", "Ga", "Ga", "Ga", "Ga", "As", "As", "As", "As", "Ga", "Ga", "Ga", "Ga", "As", "As", "As", "As", "Ga", "Ga", "Ga", "Ga", "As", "As", "As", "As", "Ga", "Ga", "Ga", "Ga", "As", "Pt", "As", "As", "Pt", "Pt", "Pt", "As", "Ga", "Pt", "Pt", "Pt", "Ga", "Ga", "Pt", "Ga", "Pt", "Pt", "Pt", "Pt", "Pt", "Ga", "Pt", "Pt", "Pt", "Pt", "Pt", "Pt", "Pt", "Pt", "Pt", "Pt", "Pt", "Pt", "Pt", "Pt", "Pt", "Pt", "Pt", "Pt", "Pt", "Pt", "Pt", "Pt", "Pt", "Pt"], "cartesian_positions_angstrom": [[7.835, 6.409, -16.745], [7.843, 3.763, -16.763], [3.757, 1.046, -16.774], [3.632, 3.736, -16.75], [7.759, 1.066, -16.709], [3.605, 6.372, -16.597], [1.633, 2.504, -15.541], [5.734, 2.501, -15.457], [5.73, 7.574, -15.346], [1.78, 7.906, -15.123], [5.382, 5.01, -15.24], [7.705, 6.574, -14.274], [3.981, 0.892, -14.169], [7.557, 4.086, -14.1], [3.524, 3.333, -14.03], [7.509, 1.194, -13.853], [3.58, 6.27, -13.821], [1.707, 4.733, -13.014], [1.267, 0.066, -12.619], [5.614, 4.804, -12.23], [5.497, 0.28, -12.22], [1.676, 2.441, -12.079], [7.17, 2.774, -11.893], [4.237, 2.589, -11.771], [8.039, 6.107, -11.727], [4.046, 6.52, -11.429], [5.812, 1.885, -10.065], [1.803, 6.171, -10.008], [6.379, 5.831, -9.907], [1.829, 2.146, -9.739], [6.03, 7.939, -8.591], [6.044, 3.809, -8.546], [2.026, 4.187, -8.463], [1.986, 0.068, -8.472], [4.06, 0.002, -7.119], [4.071, 4.019, -7.095], [8.001, 3.996, -7.076], [7.969, 0.008, -7.084], [4.022, 6.023, -5.678], [4.012, 2.004, -5.683], [8.007, 6.013, -5.672], [8.024, 1.999, -5.659], [6.015, 2.005, -4.253], [6.015, 6.015, -4.253], [2.005, 2.005, -4.253], [2.005, 6.015, -4.253], [6.015, 4.01, -2.835], [6.015, 0.0, -2.835], [2.005, 4.01, -2.835], [2.005, 0.0, -2.835], [0.0, 0.0, -1.418], [0.0, 4.01, -1.418], [4.01, 0.0, -1.418], [4.01, 4.01, -1.418], [0.0, 2.005, 0.0], [0.0, 6.015, 0.0], [4.01, 2.005, 0.0], [4.01, 6.015, 0.0], [2.005, 6.015, 1.418], [2.005, 2.005, 1.418], [6.015, 6.015, 1.418], [6.015, 2.005, 1.418], [2.005, 0.0, 2.835], [2.005, 4.01, 2.835], [6.015, 0.0, 2.835], [6.015, 4.01, 2.835], [4.01, 4.01, 4.253], [4.01, 0.0, 4.253], [8.019, 4.01, 4.253], [8.019, 0.0, 4.253], [4.032, 6.015, 5.671], [4.016, 2.007, 5.644], [8.017, 6.015, 5.68], [7.993, 2.008, 5.714], [2.017, 6.044, 7.07], [2.043, 1.968, 7.066], [6.025, 5.981, 7.126], [5.948, 2.064, 7.145], [2.056, 4.009, 8.412], [5.96, 8.018, 8.503], [2.079, 8.016, 8.541], [5.927, 4.042, 8.668], [8.016, 0.359, 9.781], [0.089, 3.74, 9.834], [4.056, 7.788, 10.106], [3.808, 4.256, 10.163], [2.957, 2.417, 11.764], [0.476, 1.972, 11.554], [0.953, 5.653, 11.366], [5.739, 5.368, 12.079], [3.331, 6.185, 11.92], [7.261, 7.325, 11.934], [4.828, 0.632, 12.288], [6.23, 2.601, 12.133], [1.628, 0.054, 12.713], [1.529, 4.113, 13.163], [7.179, 5.288, 14.053], [-0.555, 2.389, 14.214], [3.633, 7.647, 14.374], [3.71, 4.928, 14.261], [3.436, 2.378, 14.221], [7.273, 7.758, 14.441], [5.484, 3.678, 15.563], [1.445, 8.696, 15.214], [1.551, 5.905, 15.379], [5.36, 6.343, 15.683], [5.438, 1.011, 15.553], [1.422, 3.392, 15.72], [3.473, 4.944, 17.062], [7.474, 4.953, 16.969], [7.528, 2.276, 16.961], [3.375, 7.642, 16.997], [7.51, 7.623, 16.994], [3.388, 2.291, 16.951], [5.489, 3.64, 18.407], [1.443, 3.621, 18.424], [5.489, 6.319, 18.514], [1.426, 6.289, 18.395], [5.462, 0.949, 18.408], [1.452, 0.939, 18.4], [3.438, 4.965, 19.878], [7.508, 4.961, 19.887], [3.435, 7.619, 19.872], [7.498, 7.619, 19.922], [3.486, 2.273, 19.805], [7.462, 2.272, 19.808], [1.44, 6.289, 21.422], [5.472, 6.288, 21.334], [1.473, 0.924, 21.253], [5.488, 0.943, 21.3], [1.482, 3.595, 21.238], [5.467, 3.592, 21.22]]}}, {"contact_face": "(111)", "contact_strains_percent": [1.8, -2.1], "area_angstrom2": 80.4, "formula": "As40Ga47Pt73", "electron_barrier_eV": 0.82, "hole_barrier_eV": 0.4, "interface_energy_J_per_m2": -0.6, "rough_electron_barriers_at_the_semiconductors_upper_and_lower_faces_from_the_field_in_its_middle_eV": [0.74, 0.9], "k_mesh": [6, 2, 1], "largest_force_eV_per_angstrom": 0.047, "relaxation_settled": true, "thickest_mixed_layer_angstrom": 4.7, "contact_atoms": 73, "contact_atoms_over_3.6_angstrom_from_the_semiconductors": 22, "structure_from_the_learned_potential": {"lattice_angstrom": [[4.01, 4.01, 0.0], [-12.029, 8.019, 0.0], [5.174, -2.935, 37.953]], "species": ["Pt", "Pt", "Pt", "Pt", "Pt", "Pt", "Pt", "Pt", "Pt", "Pt", "Pt", "Pt", "As", "Ga", "Ga", "Ga", "Pt", "Pt", "Pt", "Pt", "Pt", "Pt", "Pt", "Pt", "Pt", "Ga", "As", "As", "Ga", "Pt", "Ga", "Pt", "Pt", "Pt", "As", "As", "Ga", "Ga", "Ga", "Ga", "Ga", "As", "As", "As", "As", "As", "Ga", "Ga", "Ga", "Ga", "Ga", "As", "As", "As", "As", "As", "Ga", "Ga", "Ga", "Ga", "Ga", "As", "As", "As", "As", "As", "Ga", "Ga", "Ga", "Ga", "Ga", "As", "As", "As", "As", "As", "Ga", "Ga", "Ga", "Ga", "Ga", "As", "As", "As", "As", "As", "Ga", "Ga", "Ga", "Ga", "Ga", "As", "As", "As", "As", "As", "Ga", "Ga", "Ga", "Ga", "Ga", "As", "As", "As", "As", "As", "Pt", "Pt", "Pt", "Pt", "Pt", "Pt", "Pt", "Pt", "Ga", "Pt", "Pt", "Pt", "Ga", "Pt", "Pt", "Ga", "Ga", "Ga", "Pt", "Pt", "Pt", "Pt", "Pt", "Pt", "Pt", "Pt", "Pt", "Pt", "Pt", "Ga", "Pt", "Pt", "Pt", "Pt", "Pt", "Pt", "Pt", "Pt", "Pt", "Pt", "Pt", "Pt", "Pt", "Pt", "Pt", "Pt", "Pt", "Pt", "Pt", "Pt", "Pt", "Pt", "Pt", "Pt"], "cartesian_positions_angstrom": [[-0.387, 5.452, -17.034], [-6.481, 9.442, -16.995], [-9.128, 10.171, -17.009], [-2.446, 3.458, -16.971], [-11.144, 8.14, -16.98], [0.252, 2.787, -16.957], [-5.834, 6.807, -16.86], [-8.489, 7.474, -16.896], [-3.203, 6.097, -16.824], [2.256, 4.8, -16.924], [-3.781, 8.785, -16.808], [-5.104, 4.098, -16.829], [-1.622, 6.182, -15.04], [-5.132, 9.846, -14.877], [-9.661, 8.911, -14.897], [-6.116, 5.341, -14.83], [-7.613, 10.479, -14.734], [-0.876, 3.9, -14.674], [-0.15, 1.24, -14.613], [-2.927, 2.026, -14.564], [-4.434, 7.427, -14.438], [-7.385, 7.656, -14.367], [1.806, 3.302, -14.186], [-4.885, 3.7, -13.35], [-9.818, 7.382, -12.915], [-2.277, 3.643, -12.7], [3.715, 3.735, -12.581], [-5.866, 8.254, -12.533], [0.42, 4.555, -12.509], [-6.444, 5.809, -12.261], [-3.15, 7.401, -12.243], [-0.064, 2.164, -11.898], [-8.173, 9.454, -11.572], [-3.758, 5.224, -11.407], [-8.268, 6.994, -11.084], [0.014, 6.485, -11.016], [1.817, 1.993, -10.207], [-1.638, 2.073, -9.999], [-6.425, 10.072, -9.928], [-5.636, 5.927, -9.891], [-2.104, 5.93, -9.779], [2.039, 3.995, -8.653], [-5.986, 8.007, -8.574], [-10.168, 8.093, -8.544], [-2.017, 7.995, -8.434], [-1.905, 3.949, -8.406], [-8.067, 8.003, -7.189], [3.942, 4.004, -7.094], [0.115, 4.021, -7.094], [-4.043, 8.06, -7.061], [-3.979, 3.967, -7.061], [0.007, 2.004, -5.666], [-8.034, 6.051, -5.671], [-8.031, 9.999, -5.698], [0.02, 5.994, -5.641], [-4.009, 6.013, -5.676], [-6.015, 10.024, -4.253], [-2.005, 6.015, -4.253], [-6.015, 6.015, -4.253], [2.005, 2.005, -4.253], [-2.005, 2.005, -4.253], [-10.024, 8.019, -2.835], [-6.015, 4.01, -2.835], [-6.015, 8.019, -2.835], [2.005, 4.01, -2.835], [-2.005, 4.01, -2.835], [-4.01, 8.019, -1.418], [0.0, 4.01, -1.418], [-4.01, 4.01, -1.418], [-8.019, 8.019, -1.418], [0.0, 0.0, -1.418], [-8.019, 6.015, 0.0], [0.0, 6.015, 0.0], [-4.01, 6.015, 0.0], [-8.019, 10.024, 0.0], [0.0, 2.005, 0.0], [-2.005, 6.015, 1.418], [2.005, 2.005, 1.418], [-2.005, 2.005, 1.418], [-6.015, 6.015, 1.418], [-6.015, 10.024, 1.418], [-2.005, 8.019, 2.835], [2.005, 4.01, 2.835], [-2.005, 4.01, 2.835], [-6.015, 8.019, 2.835], [-10.024, 8.019, 2.835], [0.0, 4.01, 4.253], [-8.019, 8.019, 4.253], [0.0, 0.0, 4.253], [-4.01, 4.01, 4.253], [-4.01, 8.019, 4.253], [0.021, 6.012, 5.747], [-7.995, 10.016, 5.645], [-0.005, 2.013, 5.664], [-4.039, 6.02, 5.702], [-8.025, 6.01, 5.658], [-10.007, 9.787, 7.001], [-1.95, 1.798, 7.125], [-2.028, 6.07, 7.116], [-6.004, 9.992, 7.077], [-6.063, 6.077, 7.121], [2.195, 3.732, 8.46], [-2.186, 8.086, 8.556], [-6.202, 8.077, 8.561], [-10.019, 7.923, 8.553], [-2.196, 4.518, 9.106], [-1.585, 2.21, 9.567], [0.229, 4.339, 9.679], [-4.233, 3.093, 9.79], [-4.241, 8.288, 9.914], [-7.955, 11.999, 9.956], [-8.143, 8.416, 10.0], [-5.805, 5.217, 10.746], [-3.128, 5.253, 11.247], [-7.947, 6.408, 11.416], [0.35, 2.452, 11.702], [-6.222, 9.321, 11.663], [2.21, 4.557, 11.797], [-8.708, 10.269, 11.71], [-0.466, 5.345, 12.004], [-10.082, 8.132, 11.95], [-2.104, 3.136, 12.107], [-5.045, 7.14, 11.999], [-2.036, 7.302, 12.131], [-5.859, 5.231, 13.826], [-8.571, 5.951, 13.833], [-3.22, 4.523, 14.034], [2.06, 2.966, 13.998], [0.051, 1.022, 13.986], [-7.296, 10.448, 13.921], [-2.639, 1.762, 14.166], [-6.555, 7.85, 13.985], [-3.793, 7.202, 14.066], [-0.572, 3.736, 14.213], [-1.175, 6.53, 14.312], [-9.168, 8.486, 14.262], [-1.681, 4.91, 16.474], [1.006, 4.215, 16.488], [-3.649, 2.943, 16.496], [-1.005, 2.204, 16.431], [-10.384, 9.576, 16.343], [-7.678, 8.957, 16.33], [-5.009, 8.314, 16.322], [-8.367, 11.586, 16.31], [-9.698, 6.93, 16.294], [-7.02, 6.299, 16.237], [-4.367, 5.63, 16.354], [-2.337, 7.667, 16.412], [-2.133, 3.358, 18.771], [0.528, 2.71, 18.788], [-0.136, 5.387, 18.756], [2.545, 4.709, 18.735], [-10.831, 8.075, 18.65], [-8.156, 7.422, 18.612], [-5.493, 6.756, 18.654], [-8.839, 10.08, 18.654], [-6.134, 9.41, 18.674], [-3.491, 8.785, 18.604], [-4.817, 4.088, 18.706], [-2.825, 6.065, 18.655]]}, "structure_relaxed_in_r2scan": {"lattice_angstrom": [[4.01, 4.01, 0.0], [-12.029, 8.019, 0.0], [5.061, -2.732, 37.84]], "species": ["Pt", "Pt", "Pt", "Pt", "Pt", "Pt", "Pt", "Pt", "Pt", "Pt", "Pt", "Pt", "As", "Ga", "Ga", "Ga", "Pt", "Pt", "Pt", "Pt", "Pt", "Pt", "Pt", "Pt", "Pt", "Ga", "As", "As", "Ga", "Pt", "Ga", "Pt", "Pt", "Pt", "As", "As", "Ga", "Ga", "Ga", "Ga", "Ga", "As", "As", "As", "As", "As", "Ga", "Ga", "Ga", "Ga", "Ga", "As", "As", "As", "As", "As", "Ga", "Ga", "Ga", "Ga", "Ga", "As", "As", "As", "As", "As", "Ga", "Ga", "Ga", "Ga", "Ga", "As", "As", "As", "As", "As", "Ga", "Ga", "Ga", "Ga", "Ga", "As", "As", "As", "As", "As", "Ga", "Ga", "Ga", "Ga", "Ga", "As", "As", "As", "As", "As", "Ga", "Ga", "Ga", "Ga", "Ga", "As", "As", "As", "As", "As", "Pt", "Pt", "Pt", "Pt", "Pt", "Pt", "Pt", "Pt", "Ga", "Pt", "Pt", "Pt", "Ga", "Pt", "Pt", "Ga", "Ga", "Ga", "Pt", "Pt", "Pt", "Pt", "Pt", "Pt", "Pt", "Pt", "Pt", "Pt", "Pt", "Ga", "Pt", "Pt", "Pt", "Pt", "Pt", "Pt", "Pt", "Pt", "Pt", "Pt", "Pt", "Pt", "Pt", "Pt", "Pt", "Pt", "Pt", "Pt", "Pt", "Pt", "Pt", "Pt", "Pt", "Pt"], "cartesian_positions_angstrom": [[-0.441, 5.408, -17.03], [-6.528, 9.417, -16.998], [-9.196, 10.136, -16.956], [-2.514, 3.426, -16.95], [-11.191, 8.107, -16.971], [0.196, 2.737, -16.967], [-5.866, 6.787, -16.855], [-8.512, 7.46, -16.826], [-3.247, 6.06, -16.748], [2.192, 4.76, -16.919], [-3.808, 8.757, -16.789], [-5.153, 4.057, -16.79], [-1.61, 6.186, -15.006], [-5.155, 9.831, -14.939], [-9.746, 8.801, -14.806], [-6.151, 5.314, -14.824], [-7.648, 10.453, -14.757], [-0.952, 3.873, -14.729], [-0.227, 1.222, -14.66], [-2.978, 2.011, -14.555], [-4.587, 7.402, -14.464], [-7.497, 7.67, -14.247], [1.749, 3.236, -14.245], [-4.885, 3.702, -13.292], [-9.834, 7.018, -12.774], [-2.331, 3.691, -12.707], [3.653, 3.705, -12.657], [-5.844, 8.337, -12.497], [0.352, 4.448, -12.578], [-6.45, 5.852, -12.259], [-3.17, 7.457, -12.336], [-0.02, 2.062, -11.888], [-8.108, 9.562, -11.51], [-3.791, 5.339, -11.459], [-8.191, 7.122, -10.979], [0.067, 6.33, -11.086], [1.824, 2.018, -10.182], [-1.602, 2.075, -10.002], [-6.382, 10.124, -9.848], [-5.64, 5.97, -9.871], [-2.096, 5.981, -9.832], [2.034, 4.015, -8.634], [-5.952, 8.051, -8.537], [-10.138, 8.142, -8.499], [-1.996, 8.018, -8.438], [-1.906, 3.979, -8.443], [-8.043, 8.029, -7.158], [3.935, 4.018, -7.074], [0.098, 4.041, -7.096], [-4.006, 8.064, -7.039], [-3.961, 3.978, -7.079], [0.005, 2.023, -5.668], [-8.022, 6.061, -5.667], [-8.025, 10.016, -5.684], [0.018, 6.011, -5.647], [-4.003, 6.014, -5.675], [-6.015, 10.024, -4.253], [-2.005, 6.015, -4.253], [-6.015, 6.015, -4.253], [2.005, 2.005, -4.253], [-2.005, 2.005, -4.253], [-10.024, 8.019, -2.835], [-6.015, 4.01, -2.835], [-6.015, 8.019, -2.835], [2.005, 4.01, -2.835], [-2.005, 4.01, -2.835], [-4.01, 8.019, -1.418], [0.0, 4.01, -1.418], [-4.01, 4.01, -1.418], [-8.019, 8.019, -1.418], [0.0, 0.0, -1.418], [-8.019, 6.015, 0.0], [0.0, 6.015, 0.0], [-4.01, 6.015, 0.0], [-8.019, 10.024, 0.0], [0.0, 2.005, 0.0], [-2.005, 6.015, 1.418], [2.005, 2.005, 1.418], [-2.005, 2.005, 1.418], [-6.015, 6.015, 1.418], [-6.015, 10.024, 1.418], [-2.005, 8.019, 2.835], [2.005, 4.01, 2.835], [-2.005, 4.01, 2.835], [-6.015, 8.019, 2.835], [-10.024, 8.019, 2.835], [0.0, 4.01, 4.253], [-8.019, 8.019, 4.253], [0.0, 0.0, 4.253], [-4.01, 4.01, 4.253], [-4.01, 8.019, 4.253], [0.032, 6.01, 5.748], [-7.989, 10.015, 5.643], [0.005, 2.017, 5.67], [-4.039, 6.012, 5.685], [-8.018, 6.006, 5.643], [-9.994, 9.796, 7.012], [-1.937, 1.798, 7.152], [-2.036, 6.033, 7.093], [-5.988, 9.966, 7.072], [-6.056, 6.02, 7.11], [2.278, 3.733, 8.479], [-2.205, 8.051, 8.549], [-6.18, 8.026, 8.516], [-9.995, 7.901, 8.516], [-2.08, 4.502, 9.071], [-1.52, 2.225, 9.606], [0.318, 4.352, 9.728], [-4.182, 3.103, 9.722], [-4.251, 8.197, 9.932], [-7.878, 12.024, 9.998], [-8.093, 8.348, 9.973], [-5.81, 5.14, 10.767], [-3.076, 5.162, 11.204], [-7.972, 6.322, 11.375], [0.512, 2.42, 11.718], [-6.219, 9.198, 11.717], [2.256, 4.596, 11.798], [-8.737, 10.246, 11.667], [-0.432, 5.35, 12.043], [-9.989, 8.012, 11.94], [-1.991, 3.13, 12.131], [-5.017, 7.022, 12.053], [-2.095, 7.233, 12.151], [-5.847, 5.196, 13.82], [-8.547, 5.986, 13.816], [-3.203, 4.499, 14.021], [2.075, 2.999, 13.993], [0.086, 1.012, 13.935], [-7.317, 10.41, 13.906], [-2.611, 1.76, 14.183], [-6.495, 7.831, 14.047], [-3.782, 7.211, 14.132], [-0.543, 3.725, 14.224], [-1.175, 6.519, 14.332], [-9.209, 8.489, 14.286], [-1.705, 4.927, 16.456], [0.979, 4.247, 16.464], [-3.661, 2.971, 16.492], [-1.033, 2.226, 16.401], [-10.44, 9.6, 16.315], [-7.721, 8.969, 16.319], [-5.031, 8.326, 16.33], [-8.409, 11.611, 16.246], [-9.734, 6.927, 16.265], [-7.043, 6.303, 16.236], [-4.384, 5.636, 16.343], [-2.34, 7.689, 16.422], [-2.223, 3.472, 18.723], [0.438, 2.81, 18.733], [-0.225, 5.494, 18.699], [2.45, 4.819, 18.683], [-10.941, 8.159, 18.585], [-8.266, 7.504, 18.577], [-5.593, 6.85, 18.598], [-8.947, 10.177, 18.589], [-6.236, 9.496, 18.621], [-3.576, 8.874, 18.56], [-4.894, 4.201, 18.657], [-2.936, 6.163, 18.614]]}}], "notes_on_the_results": {"notes": ["the chemical potentials given are in the middle of the range that the two crystals allow; the search could add or remove atoms at those, as if from a reservoir, and the interface energy includes what that gained; had the two crystals been their only source, with pure elements left over, the same cells would give about −0.5 J/m², or less if those elements reacted in turn", "in all of its cells the two crystals have mixed, so the interface isn't abrupt: the barrier there is that of the mixed layer found, and not of the contact's own crystal and face, and the interface energy includes the heat of that reaction, as far as this thin cell and short search let it go", "the calculated gap is 0.2 to 0.4 eV narrower than the measured one"]}, "run_times": ["structure search with the learned potential PET-MAD, 7 runs (127 to 205 atoms): 385 to 1,091 s each on 16 vCPUs (AMD EPYC, Intel Xeon).", "r²SCAN relaxation in our DFT code (205 atoms): 667 s on 60 vCPUs (AMD EPYC).", "r²SCAN single point in our DFT code (205 atoms): 549 s on 60 vCPUs (AMD EPYC).", "r²SCAN relaxation in our DFT code, 2 runs (132 to 160 atoms): 139 to 369 s each on 16 vCPUs (AMD EPYC).", "r²SCAN single point in our DFT code (132 atoms): 285 s on 16 vCPUs (AMD EPYC).", "r²SCAN single point in our DFT code (160 atoms): 196 s on 60 vCPUs (AMD EPYC)."]}